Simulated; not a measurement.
{"formula": "PuAl2Si2", "space_group": "Imma", "property": "orbital make-up of the electronic states", "method": {"name": "r²SCAN, with Löwdin's projections of the states", "program": "our DFT code", "known_error": "In our tests on 61 crystals, our DFT code and VASP agreed within 0.05 eV on a centre and 1 point on a share nine times in ten, but another choice of orbitals often changes a share by 10 to 60% of itself, and typically moves a centre by 0.1 eV, or by 0.3 for an early metal's d and 0.7 for a metal's p."}, "notes": ["Our DFT code projects the states on free atoms' orbitals, made orthogonal by Löwdin's method, and our own script averages over energy, so counts and shares are approximate.", "A shell's centre is the mean energy of the middle 80% of its filled states, over all its element's atoms, and its marks are the means around their 10% and 90% points. Its count includes its share of the bonds, so a formally empty shell has one too.", "Energies are from the Fermi level, and states are counted down to −12 eV, or −17 for Pu 6d, Al 3p and Si 3p. A shell may have gaps between its marks, so its centre is a mean and needn't be a level. Weight in a distant band can pull a mark far out, and the centre too.", "In reality the 5f states of Pu are much changed by spin–orbit coupling and by correlation, which are left out, so their figures are only a rough guide.", "Densities of states are of both spins, and are converged to about 5%, except beside narrow peaks and in dips. Those at the Fermi level are averaged over about 0.1 eV, so beside a steep edge they take in its tail.", "The rest of the states lies in shells that aren't named, such as most elements' outer s, or in no orbital, as between the atoms. Most metals' empty p shells aren't projected on, so their neighbours' counts and shares take in part of that weight.", "The d shell of Pu is wide enough to take in part of the neighbours' states, so its weight in the filled states and at the Fermi level can be too high.", "The remaining notes are on the crystal's structure and ground state.", "A partly filled 5f shell has several states in r²SCAN, and a calculation can end in one that is up to 0.1 eV per atom above the lowest, with another gap and another ranking of the magnetic orders. In our tests, r²SCAN's volumes for metals with moments on plutonium ran from 6% too small to 10% too large.", "The ground state's moments on plutonium are the spins alone, without the orbital moments that spin–orbit coupling brings. The real moments on plutonium, and their order, may be quite different, and in many such metals they vanish.", "DFT can miss strong correlation in the 5f bands of plutonium, so the real states at the Fermi level may be quite different.", "r²SCAN can give a metal moments that are too large, or that the real one lacks, and can choose the wrong order."], "caution": "The crystal's structure or ground state is in some doubt; see the notes after the results.", "values": {"filled_shells": {"Pu 6d": {"electrons_per_atom": 3.0, "centre_eV": -3.66, "lower_mark_eV": -8.4, "upper_mark_eV": -0.8}, "Pu 5f": {"electrons_per_atom": 5.6, "centre_eV": -0.7, "lower_mark_eV": -1.7, "upper_mark_eV": -0.2}, "Al 3p": {"electrons_per_atom": 1.8, "centre_eV": -3.85, "lower_mark_eV": -9.3, "upper_mark_eV": -0.9}, "Si 3p": {"electrons_per_atom": 2.6, "centre_eV": -4.24, "lower_mark_eV": -8.9, "upper_mark_eV": -1.2}}, "states_at_the_fermi_level_per_eV_per_atom": 0.37, "mean_states_per_eV_per_atom_in_ranges_from_the_fermi_level": {"−1.5 to 0 eV": 0.96, "−0.3 to 0 eV": 0.72, "0 to 0.3 eV": 0.37, "0 to 1.5 eV": 0.55}, "shares_at_the_fermi_level_percent": {"Pu 5f": 57, "Pu 6d": 14, "Si 3p": 11, "Al 3p": 10, "the rest": 8}, "states_at_the_fermi_level_per_eV_per_atom_of_its_element": {"Pu 6d": 0.25, "Pu 5f": 1.05, "Al 3p": 0.094, "Si 3p": 0.1}}, "structure": {"cell": {"a": 4.198, "b": 6.036, "c": 13.36}, "sites": [["Pu", "4e", 0, 0.25, 0.3734], ["Al", "4a", 0, 0, 0], ["Al", "4e", 0, 0.25, 0.6012], ["Si", "8h", 0, 0.0494, 0.8026]], "relaxed_in": "r²SCAN", "starting_structure": "a guess, made by putting other elements into another crystal's structure, and relaxing or resizing it with learned potentials"}, "ground_state": {"method": "r²SCAN", "program": "our DFT code", "energy_above_hull_meV_per_atom": 0, "magnetic_order": "antiferromagnetic"}, "notes_on_the_results": {"notes": ["Within 1.5 eV of the Fermi level the density of states, per eV and atom and averaged over about 0.1 eV, is highest (1.64) at −0.75 eV. It stays above half of that from −1.03 to −0.12 eV. Within 1.5 eV of the Fermi level it is lowest (0.36) at +0.05 eV.", "The remaining notes are on the crystal's structure and ground state.", "Spin–orbit coupling takes the ground state's density of states at the Fermi level from 0.37 to 0.55 per eV per atom. So large a change may come from a sharp peak, and is then unreliable."]}, "run_times": {"this_property": ["Our DFT code, r²SCAN single point with density of states (10 atoms, 9×9×9 k-mesh, 16×16×16 k-mesh for the density of states, spin-polarised): 3.2 min on 16 vCPUs (Intel Xeon)."]}}